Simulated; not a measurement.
{"formula": "SrPd3AgIn", "space_group": "P-6m2", "property": "optical response and colour of a metal", "method": {"name": "r²SCAN", "program": "dft", "known_error": "In our tests on 21 metals, its reflectance near 633 nm missed the measured one by 4 percentage points in the median, but by 19 to 28 in copper, TiN and AuAl₂, and in an earlier test by 38 in VN."}, "notes": ["The spectrum is that of independent particles, without local fields or spin–orbit coupling. The free electrons' damping isn't calculated, but taken as 0.1 eV. The transitions between bands are smeared by 0.1 eV, and their lifetimes, which would smooth peaks and dips, are left out.", "A reflectance is a flat surface's at normal incidence, and the colour is that of its mirror reflection in daylight. They and ε are means over polarisations. The film is free-standing and has that mean ε, and the sunlight is AM1.5G. The sphere is far smaller than the wavelength, and a value for a range is a mean over photon energy. The dip is the lowest clear local minimum from 390 to 750 nm, and its place is only rough.", "The lowest plasmon is taken as the first energy at which ε₁ rises through zero with an ε₂ under 2, or under 5 if that zero is sharp. The strongest peak of energy loss can lie far higher."], "structure": {"cell": {"a": 5.747, "c": 4.291}, "sites": [["Sr", "1a", 0, 0, 0], ["Pd", "3k", 0.4995, 0.5005, 0.5], ["Ag", "1c", "1/3", "2/3", 0], ["In", "1e", "2/3", "1/3", 0]], "relaxed_in": "r²SCAN", "starting_structure": "a calculated one from the Open Quantum Materials Database"}, "values": {"unscreened_plasma_energy_of_free_electrons_eV": 4.96, "least_unscreened_plasma_energy_over_polarisations_eV": 3.64, "polarisation_of_plasmon_and_onset": "along c", "lowest_plasmon_eV": 7.15, "interband_onset_eV": null, "reflectance_percent": {"450 nm": 57, "550 nm": 62, "633 nm": 60, "650 nm": 59}, "permittivity_at_633_nm": {"ε1": -6.3, "ε2": 20}, "dip_in_reflectance": {"wavelength_nm": 730, "reflectance_percent": 55}, "interband_ε2": {"0.5 eV": 40, "0.75 eV": 20, "1 eV": 19, "1.25 eV": 23, "1.5 eV": 18, "2 eV": 18, "3 eV": 7.4, "5 eV": 4.0}, "plasmonic_quality_−ε1/ε2_at_633_nm": 0.32, "colour_CIELAB": {"L*": 83, "a*": -2, "b*": 4, "C*": 4}, "sunlight_absorbed_by_an_opaque_piece_percent": 38, "daylight_through_a_10_nm_film_percent": 28, "width_of_hyperbolic_range_eV": 0.0, "absorption_of_a_small_sphere_in_water_um2_per_um3": {"400 to 700 nm": 22, "700 to 1350 nm": 5.7}, "mean_interband_ε2_from_800_to_2500_nm": 22}, "ground_state": {"method": "r²SCAN", "program": "dft", "energy_above_hull_meV_per_atom": 32, "magnetic_order": "none"}, "notes_on_the_results": {"notes": ["The free electrons' plasma energy is 4.96 eV (3.6 across c and 6.9 along c). The plasmon is given for light polarised along c, where the crystal conducts best. With the transitions between bands, the lowest plasmon lies at 7.15 eV, where that polarisation's ε₁ rises through zero and ε₂, with the free electrons' part, is 1.4. By axis, the lowest plasmons are: none under 8 eV (a zero at 0.80 eV is too damped) across c and 7.15 eV along c.", "Up to 8 eV, the mean ε₂ of the transitions between bands has a local peak of 24 at 1.2 eV. For light polarised along c, the ε₂ of the transitions between bands is already over 1 at 0.3 eV, the lowest energy that is looked at, so no onset is given. A clear window, in which it stays under 1 just above the plasmon, is looked for only where the plasmon lies under 5 eV.", "At 633 nm, by axis, ε is −1.2 + 19i across c and −17 + 21i along c. Depending on the polarisation, it reflects 54% across c and 72% along c, a contrast of 18 points.", "The absorption of a small sphere of it in water has no strong, clear peak between 0.5 and 5 eV, but rises to 97 μm² per μm³ by 5 eV. The sphere's plasmon needs ε₁ near −3.5 and a small ε₂.", "From 5.91 eV to 7.15 eV, ε₁ is negative for one polarisation and positive for another, and that is the widest of several such stretches. But to count as hyperbolic it has to be larger in size than ε₂ in both, and no such range is 0.05 eV wide. Within that stretch it comes nearest at 6.68 eV, where ε is 0.74 + 3.0i across c and −0.78 + 1.8i along c."]}, "run_times": {"this_property": ["r²SCAN single point with independent-particle optics (6 atoms, 640 k-points, 106 bands, k·p interpolation between the k-points): 70 s on 4 vCPUs (AMD EPYC)."]}}